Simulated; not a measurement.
{"formula": "TiBi", "space_group": "P6_3/mmc", "property": "surface energy and work function", "of": {"face": "(1 0 -1 0)", "termination": "Bi, with 2 Ti at 1.21 Å beneath it as cut"}, "method": {"name": "r²SCAN on a slab", "program": "dft", "known_error": "In our r²SCAN tests on four faces of Fe and Ni, work functions were 0.25 to 1.0 eV too low, and Fe's mean surface energy matched measurement; other magnets' are untested."}, "notes": ["The slab was started in the crystal's magnetic order, and no other was tried at the face.", "The surface stress is rough: in our test on one face of a metal, it went from 0.8 to 1.9 N/m with the mesh and the thickness.", "The moments are sizes, for each element's outermost atoms, however deep those lie. Each is within a sphere whose radius is about 0.4 of its atom's shortest bond, so a change in that bond at the face changes the value by that alone.", "The cut breaks 15.1 Ti–Bi (2.88 Å) bonds per nm², for the two new faces together.", "The slab is bare and stoichiometric. A learned potential (PET-OMat) chose its cut and starting positions, from which r²SCAN relaxed it, with its middle held. A reconstruction may have been missed, and no other thickness was tried.", "The values leave out spin–orbit coupling.", "The remaining notes are on the crystal's structure and ground state.", "r²SCAN can give a metal moments that are too large, or that the real one lacks, and can choose the wrong order."], "structure": {"cell": {"a": 4.19, "c": 6.307}, "sites": [["Ti", "2a", 0, 0, 0], ["Bi", "2c", "1/3", "2/3", 0.25]], "relaxed_in": "r²SCAN", "starting_structure": "a calculated one from the Open Quantum Materials Database", "slab": {"atoms": 16, "thickness_A": 14.5, "surface_cell": {"a": 4.19, "b": 6.31, "gamma": 90.0}}}, "values": {"surface_energy_J_per_m2": 0.93, "work_function_eV": 4.38, "tensile_surface_stress_averaged_over_directions_N_per_m": 1.1, "outer_atoms_move_out_from_slab_middle_A": {"Bi": 0.11}, "moment_within_spheres_of_topmost_atoms_μB": {"Ti": 0.49}, "their_moment_within_spheres_in_the_crystal_μB": {"Ti": 0.63}}, "ground_state": {"method": "r²SCAN", "program": "dft", "energy_above_hull_meV_per_atom": 22, "magnetic_order": "antiferromagnetic"}, "run_times": {"this_property": ["The learned potential PET-OMat, first guess at the structure, which DFT may not use (8 atoms): 9 s on 4 vCPUs (AMD EPYC).", "The learned potential PET-OMat, screening and relaxations of candidate slabs, 3 runs (at most 96 atoms): from 28 s (1 face) to 3.1 min (13 faces) on 16 vCPUs, summing to 4.1 min.", "r²SCAN relaxation in a fixed cell, 5 runs (spin-polarised, cell with vacuum): from 37 s (16 atoms, 54 k-points, 4 steps) to 5.9 min (32 atoms, 25 k-points, 6 steps) on 16 vCPUs, summing to 12 min.", "r²SCAN single point, 8 runs (spin-polarised): from 17 s (8 atoms, 1,053 k-points) to 5.7 min (32 atoms, 56 k-points, cell with vacuum) on 16 vCPUs, summing to 13 min.", "Together these used 7.8 vCPU-hours.", "These runs were for 4 cuts of its faces together."]}}